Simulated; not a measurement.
{"formula": "KPuO4", "space_group": "C2/c", "property": "electric field gradients and quadrupole couplings", "method": {"name": "r²SCAN+U (U = 1 eV on Pu)", "program": "dft", "known_error": "In our tests on 74 crystals, none a known magnet or with a U, 83 quadrupole couplings lay typically 10% from the measured ones, but small ones can be far off, and in four salts with nearly degenerate d orbitals Fe's Mössbauer splittings were mostly 1.6 to 3 times too large."}, "notes": ["The gradients are for atoms at rest. Vzz is the tensor's principal value of largest size. A coupling is the size of eQVzz/h, for the isotope's tabulated quadrupole moment Q (Stone, IAEA, INDC(NDS)-0833, 2021). A site's number counts its element's sites in the structure's order.", "Spin–orbit coupling is left out, which can move the gradients at and beside Pu. In our tests it moved some heavy elements' by next to nothing, and Bi's in Bi₂Se₃ by over half.", "The gradients are those of the magnetic state, whose order, uneven filling of the orbitals or slight distortion can give a site a gradient or an asymmetry that the structure's symmetry forbids. Where it makes a site's atoms differ, the largest is given. An NQR line leaves out the hyperfine field of that order, which would split it.", "The remaining notes are on the crystal's structure and ground state.", "With spin–orbit coupling a gap in r²SCAN+U is usually too narrow, so it needn't be nearer the real one than the gap without.", "r²SCAN+U can choose the wrong magnetic order, or give one to a crystal that really has none."], "caution": "Some of these results are doubtful; see the notes after them.", "values": {"sites": {"K": {"Vzz_1e21_V_per_m2": 1.42, "asymmetry": 0.93, "Vzz_axis": "at 67° to its shortest bond (to O)", "isotope": "39K", "quadrupole_coupling_size_MHz": 2.07, "highest_NQR_line_MHz": 1.18}, "Pu": {"Vzz_1e21_V_per_m2": null}, "O1": {"Vzz_1e21_V_per_m2": 5.27, "asymmetry": 0.53, "isotope": "17O", "quadrupole_coupling_size_MHz": 3.26, "highest_NQR_line_MHz": 0.932}, "O2": {"Vzz_1e21_V_per_m2": 6.19, "asymmetry": 0.62, "isotope": "17O", "quadrupole_coupling_size_MHz": 3.83, "highest_NQR_line_MHz": 1.08}}}, "structure": {"cell": {"a": 12.386, "b": 5.398, "c": 5.968, "beta": 106.25}, "sites": [["K", "4e", 0, 0.2037, 0.25], ["Pu", "4c", 0.25, 0.25, 0], ["O", "8f", 0.1121, 0.385, 0.9296], ["O", "8f", 0.1926, -0.0149, 0.1595]], "relaxed_in": "r²SCAN+U (U = 1 eV on Pu)", "starting_structure": "a calculated one from the Alexandria database"}, "ground_state": {"method": "r²SCAN+U", "program": "dft", "energy_above_hull_meV_per_atom": 54, "magnetic_order": "antiferromagnetic"}, "notes_on_the_results": {"notes": ["In 10²¹ V/m², Vzz comes out as +104 (asymmetry 0.26) at Pu. That isn't given as a value, since the f shell may be partly filled, and this calculation can't be relied on for which of its orbitals are filled.", "Where the asymmetry is near 1, Vzz's sign and axis say little.", "The remaining notes are on the crystal's structure and ground state.", "The ground state's moments on plutonium are the spins alone, without the orbital moments that spin–orbit coupling brings. The real moments on plutonium, and their order, may be quite different, or they may vanish.", "The electrons with a U may settle in several states, and this is the lowest that a search found in this cell."]}, "run_times": {"this_property": ["r²SCAN+U single point with electric field gradients (12 atoms, 243 k-points, spin-polarised): 1.7 min on 16 vCPUs (Intel Xeon)."]}}